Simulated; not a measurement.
{"formula": "Ca2PdO4", "space_group": "Pbam", "property": "band gap", "method": {"name": "HSE06, without phonons or spin–orbit coupling, but for the values that name the coupling", "program": "dft", "known_error": "We have no test on such crystals, and in our tests on nine compounds of Pd, Pt or Ir without moments, none an oxide, fluoride or chloride, HSE06 missed the measured gap by 0.3 eV on average, either way."}, "notes": ["HSE06's band edges were sought on its k-mesh, at points where the ground state's bands lie at or near their edges, and where its own levels pointed to a narrower gap. So a place that symmetry doesn't fix is usually taken from those bands, and is only rough.", "Coordinates of k are in the reciprocal axes of the conventional cell."], "values": {"band_gap_eV": 2.44, "gap_type": "indirect", "valence_top_at": "Γ", "conduction_bottom_at": "near k = (0.47, 0, 0.32)", "least_direct_gap_eV": 2.78, "least_direct_gap_at": "near k = (0.4, 0, 0.32)", "band_gap_with_spin_orbit_eV": 2.44}, "structure": {"cell": {"a": 5.756, "b": 9.422, "c": 3.204}, "sites": [["Ca", "4g", 0.0825, 0.3151, 0], ["Pd", "2b", 0, 0, 0.5], ["O", "4g", 0.213, 0.0488, 0], ["O", "4h", 0.1334, 0.8029, 0.5]], "relaxed_in": "r²SCAN", "starting_structure": "a calculated one from the Open Quantum Materials Database"}, "ground_state": {"method": "r²SCAN", "program": "dft", "energy_above_hull_meV_per_atom": 0, "band_gap_eV": 1.07, "magnetic_order": "none"}, "notes_on_the_results": {"notes": ["Spin–orbit coupling doesn't change the gap in r²SCAN on this structure, and so is taken not to change HSE06's."]}, "run_times": {"this_property": ["HSE06 single point with band energies (14 atoms, 135 k-points, bands at 9 k-points): 40 s on 16 vCPUs (AMD EPYC).", "r²SCAN+SOC single point with band energies (14 atoms, 60 k-points, with a search for the band edges over many further k-points): 10 s on 16 vCPUs (AMD EPYC).", "Together these used 13 vCPU-minutes.", "Of these, the runs added for a study of the band edges with spin–orbit coupling (methods run: r²SCAN+SOC) used 2.7 vCPU-minutes.", "A calculation may also rest on runs that weren't added for it."]}}